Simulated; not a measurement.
{"title": "H₂(g) + Cl* → H* + HCl(g), at a surface Ga atom on GaP(001)-2×4 with mixed dimers", "sort": "exchange with a surface group", "process": "epitaxy on GaP from the vapour, or its doping, pretreatment or contamination", "equation": "H₂(g) + Cl* → H* + HCl(g)", "surface": "GaP(001)-2×4 with mixed dimers: one Ga–P dimer on a whole layer of paired Ga atoms. It is clean but for the reacting site. The site is the two atoms of one dimer (Ga and P), of which the first bears Cl and the second H. The step takes place at the first of those two atoms. In the equation, * marks a group on the surface.", "molecules": ["hydrogen"], "series": [{"series": "exchange with a surface group, as the reaction changes (crystal: GaP; face: (001)-2×4 with mixed dimers; cover of the other sites: none; other atom's group: H; at a surface Ga atom)", "what_changes": "the reaction", "here": "H₂(g) + Cl* → H* + HCl(g)"}, {"series": "exchange with a surface group, as the crystal changes (reaction: H₂(g) + Cl* → H* + HCl(g); face: (001)-2×4 with mixed dimers; cover of the other sites: none; other atom's group: H)", "what_changes": "the crystal", "here": "GaP, at a surface Ga atom"}, {"series": "exchange with a surface group, as the face changes (reaction: H₂(g) + Cl* → H* + HCl(g); crystal: GaP; cover of the other sites: none; other atom's group: H; at a surface Ga atom)", "what_changes": "the face", "here": "(001)-2×4 with mixed dimers"}], "method": {"slab": "The slab has 7 atomic layers, and was built at the bulk's r²SCAN+rVV10 lattice constants. Its lowest two layers are held, as is the underside's ending of H on three dangling bonds in four. The top's reconstruction and cover were chosen, and weren't tested against others. For this record DFT relaxed all but the 56 held atoms of the slab's 126 (Ga₅₀P₅₀H₂₅Cl), in a periodic cell of 15.38 by 15.38 Å at 90° (2.36 nm²) that is 30 Å high. Any DFT that went into making the slab beforehand, as for its lattice constants, was done in our DFT code, another plane-wave PAW code.", "dft": "Plane-wave PAW DFT in VASP 6.6.1, with a cutoff of 500 eV, the single k-point (0.25, 0.25), Gaussian smearing of 0.02 eV and a dipole correction. Each gas is one molecule in a box, at the same cutoff. The PAW datasets are VASP's Cl_h, Ga_d, H_GW and P_h, whose projectors are applied in real space on slabs. Structures were converged on r²SCAN+rVV10's own forces, to 0.03 eV/Å unless a doubt says otherwise, by our optimiser, in which a learned potential only chooses the next point. Each energy is then a single point from a fresh start, with its total moment held at a whole number. Where a closed shell on a slab had orbitals that polarise easily, or a narrow gap, a start with opposed moments was tried too, and a triplet if that won, if the gap was narrow or, in r²SCAN+rVV10, if one atom had filled and empty levels close together. A molecule with a small gap was tried at other total moments. Other methods began from r²SCAN+rVV10's moments, and on a slab kept an open shell's total. The lowest state is given, and that search can miss a lower one. The values in HSE06-D3(BJ), rev-vdW-DF2 and RPBE are such single points on r²SCAN+rVV10's structures, and not those methods' own minima or saddles. RPBE has no dispersion term, so can put a state that dispersion binds, as it does a large adsorbed molecule, far too high. Short launches in RPBE start each run, seed its spins, and print the charges of r²SCAN+rVV10's orbitals, which they then hold still. Their energies and forces, of which VASP can warn, aren't used.", "search": "Paths were searched with the potential PET-MAD (PET-MAD-S 1.6, learned from r²SCAN without spin), with D3(BJ) added. From 1 choice of reacting atoms it relaxed 112 poses with the bonds half made, tried to climb from 16 of them to saddles, and drove the bonds from 26 other starts, and found 3 paths, repeats included. 2 of the lowest paths were then tried in DFT. The record gives one that runs downhill from the gas if there is one, and otherwise the lowest, preferring those without side reactions. Each saddle has a negative curvature in DFT, and was followed down on both sides. A lower path, or another reaction altogether, may exist. Any barrier between the gas and the path's start wasn't searched for in DFT.", "zero_point_terms": "They are harmonic, from the vibrations of 8 atoms at and around the reacting bonds, with all the others held. Each is for r²SCAN+rVV10's own states, and needn't suit a method whose value is between others. DFT's are from central differences of 0.03 Å, which soften the turning of an X–H, so that a free H₂'s or HF's reads up to about 200i cm⁻¹. "}, "known_errors": ["This sort of step hasn't been checked against measurements. Where 17 of our saddles' energies from the gas were set against experiments, mostly for small molecules on silicon and metals, r²SCAN+rVV10 was off by 0.38 eV on average (70% of their mean size), and too low in 16. On the same structures the error was 0.30 eV (55%) in rev-vdW-DF2, 0.28 eV (51%) in RPBE. These checks, and any counts of repeated searches, are from calculations in our DFT code, another code. On our DFT code's structures for 81 cases, VASP's barriers and energies differed from that code's by a mean 0.016 eV in r²SCAN+rVV10 (1.4% of their mean size), by 0.009 eV or less in HSE06-D3(BJ) and RPBE (under 1%), and by 0.031 eV in rev-vdW-DF2 (3%). In the 38 quickest of 64 cases that were repeated whole, r²SCAN+rVV10's values differed by a median 0.013 eV (1%). But three of those searches ended with another path or site, and had values up to fourfold, or 1.5 eV, apart.", "In 94 random steps of this kind, a second search with two to four times the tries found a path more than 0.1 eV lower, or one with no barrier, in 6, where barriers averaged 1.0 eV. Six slower ones hadn't ended, and neither search can find a mechanism that wasn't among its routes.", "In our DFT code, a finer k-mesh moved barriers and reaction energies by under 0.01 eV on average (under 1%), and by 0.17 eV at most.", "Energies are electronic ones, extrapolated to no smearing, with no zero-point, thermal or entropy terms and no spin–orbit coupling. They hold for this slab and coverage, and the slab's size wasn't varied for this case."], "reacting_bonds": {"site_and_mechanism": "the molecule's H atom bonds to the surface group's Cl atom, and the rest of the molecule stays on the surface", "bonds_to_form": ["H128–Cl126"], "bonds_to_break": ["H127–H128"], "pairs_that_the_search_drew_together": ["H127–Ga2"], "bonds_free_to_break_or_stay": ["Ga2–Cl126"]}, "outcome": "Two saddles were found on the path.", "values": [{"quantity": "barrier", "definition": "The energy of saddle 2 less that of the path's start. It's the path's largest rise from a minimum to a later saddle.", "eV": {"r²SCAN+rVV10": 1.16, "HSE06-D3(BJ)": 1.19, "rev-vdW-DF2": 1.16, "RPBE": 1.43}, "agreement": "The slab's 3 methods with dispersion span 0.03 eV, or 3% of r²SCAN+rVV10's value.", "zero_point_term_to_add_eV": {"r²SCAN+rVV10": 0.05}}, {"quantity": "saddle's energy from the gas", "definition": "The energy of saddle 2 less that of the reactants apart. It's negative where the saddle lies below the gas's level.", "eV": {"r²SCAN+rVV10": 1.11, "HSE06-D3(BJ)": 1.12, "rev-vdW-DF2": 1.11, "RPBE": 1.44}, "agreement": "The slab's 3 methods with dispersion agree on the sign, and span 0.01 eV, or 1% of r²SCAN+rVV10's value. RPBE, without dispersion, has the same sign as r²SCAN+rVV10.", "zero_point_term_to_add_eV": {"r²SCAN+rVV10": 0.09}}, {"quantity": "reverse barrier, out of an earlier well", "definition": "The energy of saddle 1 less that of intermediate 1. It's the largest such rise on the way back from the path's end. In RPBE, another of the path's saddles or minima gives a larger value, which is the one given. Intermediate 1 comes before the step's own change is complete, and from the path's end back to it the largest rise is only 0.29 eV in r²SCAN+rVV10.", "eV": {"r²SCAN+rVV10": 0.35, "HSE06-D3(BJ)": 0.38, "rev-vdW-DF2": 0.27, "RPBE": 0.52}, "agreement": "The slab's 3 methods with dispersion span 0.11 eV, or 31% of r²SCAN+rVV10's value.", "zero_point_term_to_add_eV": {"r²SCAN+rVV10": 0.02}}, {"quantity": "adsorption energy", "definition": "The energy of the path's start less that of the reactants apart. It's negative where the gas binds, before it reacts. Only places near the reacting sites were searched.", "eV": {"r²SCAN+rVV10": -0.04, "HSE06-D3(BJ)": -0.07, "rev-vdW-DF2": -0.04, "RPBE": 0.01}, "agreement": "The slab's 3 methods with dispersion agree on the sign, and span 0.03 eV.", "zero_point_term_to_add_eV": {"r²SCAN+rVV10": 0.04}}, {"quantity": "reaction energy", "definition": "The energy of the products apart less that of the reactants apart. It's negative where the step releases energy. The surface after was relaxed from this path's end, and may not be in its lowest form.", "eV": {"r²SCAN+rVV10": 1.13, "HSE06-D3(BJ)": 1.09, "rev-vdW-DF2": 1.1, "RPBE": 0.96}, "agreement": "The slab's 3 methods with dispersion agree on the sign, and span 0.04 eV, or 4% of r²SCAN+rVV10's value. RPBE, without dispersion, has the same sign as r²SCAN+rVV10.", "zero_point_term_to_add_eV": {"r²SCAN+rVV10": 0.07}}, {"quantity": "reaction energy before anything leaves", "definition": "The energy of the path's end less that of the reactants apart.", "eV": {"r²SCAN+rVV10": 0.82, "HSE06-D3(BJ)": 0.76, "rev-vdW-DF2": 0.83, "RPBE": 0.92}, "agreement": "The slab's 3 methods with dispersion agree on the sign, and span 0.07 eV, or 9% of r²SCAN+rVV10's value. RPBE, without dispersion, has the same sign as r²SCAN+rVV10.", "zero_point_term_to_add_eV": {"r²SCAN+rVV10": 0.1}}, {"quantity": "desorption energy of what leaves", "definition": "The energy of the products apart less that of the path's end. It includes the surface's relaxation afterwards, and no barrier to it was searched for.", "eV": {"r²SCAN+rVV10": 0.31, "HSE06-D3(BJ)": 0.33, "rev-vdW-DF2": 0.27, "RPBE": 0.05}, "agreement": "The slab's 3 methods with dispersion agree on the sign, and span 0.06 eV, or 19% of r²SCAN+rVV10's value. RPBE, without dispersion, has the same sign as r²SCAN+rVV10.", "zero_point_term_to_add_eV": {"r²SCAN+rVV10": -0.04}}], "rate_constants": {"about": "log₁₀ of rates in s⁻¹ over one saddle at one site, by harmonic transition-state theory. Each takes its method's energies, and r²SCAN+rVV10's quantum vibrations of the atoms that the zero-point terms cover, with those under 50 cm⁻¹ raised to that. The spread is that of the methods with dispersion. It isn't the whole error, since tunnelling, other paths, anharmonic motion and the other atoms' entropy are left out. None is given where a barrier is too low for the theory, or from a molecule that the method binds by under 3kT. They haven't been checked against measurements, and aren't rates of growth or etching.", "tables": [{"of": "From the gas over saddle 2. It's for a free site and an ideal gas at 1 Torr, and holds while adsorbed molecules mostly desorb again. None is given where they would mostly fill the site.", "rates": [{"celsius": 400, "log10_per_second": {"r²SCAN+rVV10": -5.1, "HSE06-D3(BJ)": -5.2, "rev-vdW-DF2": -5.1, "RPBE": -7.5}, "spread_in_decades": 0.1}, {"celsius": 550, "log10_per_second": {"r²SCAN+rVV10": -3.5, "HSE06-D3(BJ)": -3.6, "rev-vdW-DF2": -3.5, "RPBE": -5.5}, "spread_in_decades": 0.1}, {"celsius": 700, "log10_per_second": {"r²SCAN+rVV10": -2.5, "HSE06-D3(BJ)": -2.5, "rev-vdW-DF2": -2.5, "RPBE": -4.1}, "spread_in_decades": 0.0}]}, {"of": "Backwards from intermediate 1 over saddle 1. In RPBE another saddle or minimum gives a larger rise, so there the step is probably slower.", "rates": [{"celsius": 400, "log10_per_second": {"r²SCAN+rVV10": 8.8, "HSE06-D3(BJ)": 8.5, "rev-vdW-DF2": 9.4, "RPBE": null}, "spread_in_decades": 0.9}, {"celsius": 550, "log10_per_second": {"r²SCAN+rVV10": 9.2, "HSE06-D3(BJ)": 9.1, "rev-vdW-DF2": 9.7, "RPBE": null}, "spread_in_decades": 0.6}, {"celsius": 700, "log10_per_second": {"r²SCAN+rVV10": 9.6, "HSE06-D3(BJ)": 9.4, "rev-vdW-DF2": 10.0, "RPBE": null}, "spread_in_decades": 0.6}]}]}, "notes": ["HSE06-D3(BJ)'s exact exchange is on VASP's coarser grid (PRECFOCK = Fast). "], "states": {"about": "All of these are r²SCAN+rVV10's, unless a key names another method. An atom's number is its place in the cell, and a bonded neighbour is any atom within about 1.3 times the sum of the covalent radii, which at a saddle can be a mere contact. Energies count from the surface before the step, with any arriving gas far away. An imaginary wavenumber is from DFT's curvature along a direction that the optimiser's model gave, so its size is roughly a lower limit. Stiff vibrations are the harmonic ones above 1300 cm⁻¹, of the atoms around the reacting bonds alone. A slab's gap and edges are those of the whole thin slab at its k-points, surface states and underside included, so they aren't the material's own. Those points omit Γ, so they can overstate even the slab's gap, and serve only to compare states. Where a molecule has no bound empty level, its LUMO is a state of its box. The dipole is the whole cell's, and is positive where its positive end is on top. Bader's charges are from VASP's smooth valence density, in basins that critic2 found, and in tests lay up to 0.23 e from those of our DFT code (about 6% of Si's, and 10% of H's). ", "in_order": [{"state": "the surface before the step", "is": "a minimum", "lengths_Å": {"Ga2–Cl126": 2.19}, "stiff_vibrations_per_cm": [2404], "bonded_neighbours_Å": {"Ga2": "Cl126 2.19, Ga11 2.51, Ga10 2.52, P3 2.52", "Cl126": "Ga2 2.19"}, "bader_charges_e": {"Ga2": 0.7, "Cl126": -0.63}, "gap_eV": {"r²SCAN+rVV10": 1.48, "HSE06-D3(BJ)": 1.94}, "band_edges_from_the_vacuum_eV": {"r²SCAN+rVV10": {"highest_filled": -5.23, "lowest_empty": -3.75}, "HSE06-D3(BJ)": {"highest_filled": -5.41, "lowest_empty": -3.47}}, "dipole_e_Å": -0.72}, {"state": "the arriving gas", "is": "a molecule of H₂", "lengths_Å": {"H127–H128": 0.74}, "stiff_vibrations_per_cm": [4395], "bonded_neighbours_Å": {"H127": "H128 0.74", "H128": "H127 0.74"}, "bader_charges_e": {"H127": 0.0, "H128": 0.0}, "homo_lumo_gap_eV": {"r²SCAN+rVV10": 10.86, "HSE06-D3(BJ)": 11.46}}, {"state": "the path's start", "is": "a minimum", "energy_eV": -0.04, "lengths_Å": {"H128–Cl126": 3.15, "H127–H128": 0.75, "H127–Ga2": 4.49, "Ga2–Cl126": 2.2}, "stiff_vibrations_per_cm": [2408, 4348], "bonded_neighbours_Å": {"Ga2": "Cl126 2.20, Ga11 2.51, Ga10 2.52, P3 2.52", "Cl126": "Ga2 2.20", "H127": "H128 0.75", "H128": "H127 0.75"}, "bader_charges_e": {"Ga2": 0.7, "Cl126": -0.63, "H127": -0.04, "H128": 0.04, "sum over the atoms from the gas": -0.01}, "gap_eV": {"r²SCAN+rVV10": 1.47, "HSE06-D3(BJ)": 1.93}, "dipole_e_Å": -0.73}, {"state": "saddle 1", "is": "a saddle", "energy_eV": 1.06, "lengths_Å": {"H128–Cl126": 2.84, "H127–H128": 0.75, "H127–Ga2": 2.59, "Ga2–Cl126": 2.73}, "angles_deg": {"H127–H128–Cl126": 144, "Ga2–Cl126–H128": 55}, "stiff_vibrations_per_cm": [2423, 4234], "bonded_neighbours_Å": {"Ga2": "P3 2.43, Ga10 2.46, Ga11 2.61, Cl126 2.73", "Cl126": "Ga2 2.73", "H127": "H128 0.75", "H128": "H127 0.75"}, "bader_charges_e": {"Ga2": 0.58, "Cl126": -0.72, "H127": 0.0, "H128": 0.0}, "gap_eV": {"r²SCAN+rVV10": 1.35, "HSE06-D3(BJ)": 1.74}, "dipole_e_Å": -0.48}, {"state": "intermediate 1", "is": "a minimum", "energy_eV": 0.71, "lengths_Å": {"H128–Cl126": 3.45, "H127–H128": 0.75, "H127–Ga2": 2.7, "Ga2–Cl126": 4.04}, "stiff_vibrations_per_cm": [2423, 4268], "bonded_neighbours_Å": {"Ga2": "P3 2.43, Ga11 2.48, Ga10 2.52", "Cl126": "Ga14 2.31", "H127": "H128 0.75", "H128": "H127 0.75"}, "bader_charges_e": {"Ga2": 0.42, "Cl126": -0.65, "H127": -0.03, "H128": 0.04}, "gap_eV": {"r²SCAN+rVV10": 1.26, "HSE06-D3(BJ)": 1.67}, "dipole_e_Å": -0.35, "other_bonds_since_the_reactants": "Ga14–Cl126 formed"}, {"state": "saddle 2", "is": "a saddle", "energy_eV": 1.11, "lengths_Å": {"H128–Cl126": 1.75, "H127–H128": 0.9, "H127–Ga2": 1.8, "Ga2–Cl126": 3.35}, "angles_deg": {"H127–H128–Cl126": 174, "Ga2–Cl126–H128": 34}, "imaginary_wavenumber_per_cm": 220, "stiff_vibrations_per_cm": [1307, 2183, 2415], "bonded_neighbours_Å": {"Ga2": "H127 1.80, P3 2.47, Ga10 2.48, Ga11 2.51", "Cl126": "none", "H127": "H128 0.90, Ga2 1.80", "H128": "H127 0.90"}, "bader_charges_e": {"Ga2": 0.52, "Cl126": -0.65, "H127": -0.29, "H128": 0.27}, "gap_eV": {"r²SCAN+rVV10": 1.48, "HSE06-D3(BJ)": 1.94}, "dipole_e_Å": -0.54}, {"state": "the path's end", "is": "a minimum", "energy_eV": 0.82, "lengths_Å": {"H128–Cl126": 1.31, "H127–H128": 1.67, "H127–Ga2": 1.58, "Ga2–Cl126": 3.71}, "stiff_vibrations_per_cm": [1790, 2400, 2477], "bonded_neighbours_Å": {"Ga2": "H127 1.58, P3 2.50, Ga11 2.50, Ga10 2.51", "Cl126": "H128 1.31", "H127": "Ga2 1.58", "H128": "Cl126 1.31"}, "bader_charges_e": {"Ga2": 0.54, "Cl126": -0.4, "H127": -0.37, "H128": 0.33}, "gap_eV": {"r²SCAN+rVV10": 1.48, "HSE06-D3(BJ)": 1.94}, "dipole_e_Å": -0.52}, {"state": "the surface after the step", "is": "a minimum", "lengths_Å": {"H127–Ga2": 1.56}, "stiff_vibrations_per_cm": [1925, 2394], "bonded_neighbours_Å": {"Ga2": "H127 1.56, P3 2.51, Ga11 2.51, Ga10 2.52", "H127": "Ga2 1.56"}, "bader_charges_e": {"Ga2": 0.56, "H127": -0.34}, "gap_eV": {"r²SCAN+rVV10": 1.47, "HSE06-D3(BJ)": 1.93}, "band_edges_from_the_vacuum_eV": {"r²SCAN+rVV10": {"highest_filled": -4.92, "lowest_empty": -3.44}, "HSE06-D3(BJ)": {"highest_filled": -5.09, "lowest_empty": -3.16}}, "dipole_e_Å": -0.32}, {"state": "the leaving gas", "is": "a molecule of HCl", "lengths_Å": {"H128–Cl126": 1.28}, "stiff_vibrations_per_cm": [2975], "bonded_neighbours_Å": {"Cl126": "H128 1.28", "H128": "Cl126 1.28"}, "bader_charges_e": {"Cl126": -0.29, "H128": 0.29}, "homo_lumo_gap_eV": {"r²SCAN+rVV10": 7.8, "HSE06-D3(BJ)": 8.31}}]}, "structures": {"about": "Positions in Å of the reacting groups and the atoms that hold them, with the vacuum along +z. The slab is periodic in its plane, so two bonded atoms may be printed a cell apart. The minima and saddles are r²SCAN+rVV10's.", "the path's start": "Ga2 7.75 6.48 15.16; P3 7.75 8.97 14.85; Ga10 5.72 5.82 13.83; Ga11 9.78 5.84 13.83; Cl126 7.78 6.28 17.35; H127 11.63 5.78 17.31; H128 10.90 5.90 17.41", "saddle 1": "Ga2 7.54 6.68 14.90; P3 7.86 9.09 14.80; Ga10 5.59 5.76 13.72; Ga11 9.82 5.85 13.93; Cl126 5.39 7.77 16.18; H127 8.19 6.06 17.32; H128 7.52 6.38 17.44", "saddle 2": "Ga2 7.73 6.54 14.96; P3 7.80 9.00 14.82; Ga10 5.67 5.81 13.77; Ga11 9.87 5.83 13.85; Cl126 5.04 7.99 16.32; H127 7.26 6.59 16.70; H128 6.49 7.05 16.63", "the path's end": "Ga2 7.75 6.49 15.19; P3 7.76 8.96 14.85; Ga10 5.75 5.82 13.82; Ga11 9.76 5.85 13.83; Cl126 5.15 7.85 17.45; H127 7.64 6.37 16.76; H128 6.23 7.16 17.17"}, "run_times": ["relaxations with the learned potential PET-MAD and D3(BJ) (126 atoms): 53 s on 8 vCPUs (AMD EPYC).", "search for the step's paths with the learned potential PET-MAD and D3(BJ) (128 atoms): 5,277 s on 16 vCPUs (AMD EPYC).", "r²SCAN+rVV10 relaxation in VASP, with the learned potential PET-MAD choosing the steps, 5 runs (126 to 128 atoms): 1,669 to 4,180 s each on 32 vCPUs (AMD EPYC, Intel Xeon).", "r²SCAN+rVV10 single point in VASP, after a rough start in RPBE, 10 runs (126 to 128 atoms): 842 to 3,127 s each on 32 vCPUs (AMD EPYC, Intel Xeon).", "r²SCAN+rVV10 relaxation of a molecule in VASP, with the learned potential PET-MAD choosing the steps, 2 runs (2 atoms): 67 to 68 s each on 8 vCPUs (AMD EPYC, Intel Xeon).", "r²SCAN+rVV10 single point of a molecule in VASP, after a rough start in RPBE, 2 runs (2 atoms): 76 to 107 s each on 8 vCPUs (Intel Xeon).", "r²SCAN+rVV10 search for saddles and their ends in VASP, with the learned potential PET-MAD choosing the steps (128 atoms): 30,967 s on 32 vCPUs (AMD EPYC).", "rev-vdW-DF2 single point of a molecule in VASP, after a rough start in RPBE, 2 runs (2 atoms): 34 to 102 s each on 8 vCPUs (AMD EPYC, Intel Xeon).", "RPBE single point of a molecule in VASP, after a rough start in RPBE, 2 runs (2 atoms): 16 to 19 s each on 8 vCPUs (AMD EPYC, Intel Xeon).", "HSE06-D3(BJ) single point of a molecule in VASP, after a rough start in RPBE, 2 runs (2 atoms): 18 to 26 s each on 8 vCPUs (AMD EPYC, Intel Xeon).", "rev-vdW-DF2 single point in VASP, after a rough start in RPBE, 7 runs (126 to 128 atoms): 407 to 1,143 s each on 32 vCPUs (AMD EPYC).", "RPBE single point in VASP, after a rough start in RPBE, 7 runs (126 to 128 atoms): 341 to 842 s each on 32 vCPUs (AMD EPYC).", "HSE06-D3(BJ) single point in VASP, after a rough start in RPBE, 7 runs (126 to 128 atoms): 2,423 to 6,315 s each on 32 vCPUs (AMD EPYC).", "r²SCAN+rVV10 force constants by finite differences in VASP, 7 runs (126 to 128 atoms): 9,694 to 28,391 s each on 32 vCPUs (AMD EPYC).", "r²SCAN+rVV10 force constants by finite differences in VASP, 2 runs (2 atoms): 199 to 358 s each on 8 vCPUs (AMD EPYC, Intel Xeon)."]}